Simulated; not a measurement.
{"series": "Binding of L, with a charge of 0, to give Fe(II) with 2 × L, at a net charge of +2", "what_changes": "the ligand L", "about": "These values are gathered from the members' own records, and the series may have further members that aren't given here. A pair of members is compared in the methods that have both. The methods disagree on it if two put it in opposite orders, each by more than any stated margin, and it's otherwise too close to tell if one is within that margin. Signs are counted likewise. A percentage is null where the mean size is within the margin. Agreement between methods doesn't show that they're right.", "quantities": [{"quantity": "log₁₀ K of binding, with 12 outer waters", "methods_and_checks": ["Single points in def2-TZVPD and SMD water, with any CCSD(T) in a local approximation (DLPNO) and near its basis limit, on B3LYP-D4's structures and vibrations of the lowest forms that a learned potential proposed, at 25 °C. Any CCSD(T) has ωB97M-V's outer waters. All methods share their arrangements, which scatter by about 6 kJ/mol a solute, so small differences between members may be chance. Against 553 binding constants that were measured, or follow from measured constants, ωB97M-V's values with 12 outer waters were 2.5 powers of ten off on average (50% of their mean size), with a mean error of +1.8. The other methods' average misses were: PBE0-D3(BJ) 3.3, r²SCAN-D4 2.9, CCSD(T) 2.5 (on 131). Between like-charged cases that differ only in the ion or the ligand, the 2741 changes were off by 67% of their measured mean size, and 92% of the 1754 of a power of ten or more had the right sign. Within one oxidation state, the 2708 changes were off by 67% of their measured mean size, and 92% of the 1736 of a power of ten or more had the right sign. The check of ωB97M-V, whose marks were 2 powers of ten, 50% and 85%, was missed."], "members": [{"member": "1,2,4-triazole, as C₂H₃N₃", "note": "[Fe(C₂H₃N₃)(H₂O)₅]²⁺ + C₂H₃N₃ ⇌ [Fe(C₂H₃N₃)₂(H₂O)₄]²⁺ + H₂O.", "ωB97M-V": -0.8, "r²SCAN-D4": -0.2}, {"member": "ammonia, as NH₃", "note": "[Fe(NH₃)(H₂O)₅]²⁺ + NH₃ ⇌ [Fe(NH₃)₂(H₂O)₄]²⁺ + H₂O.", "ωB97M-V": 2.7, "PBE0-D3(BJ)": 2.3, "r²SCAN-D4": 2.1}, {"member": "ethanolamine, as C₂H₇NO", "note": "[Fe(C₂H₇NO)(H₂O)₄]²⁺ + C₂H₇NO ⇌ [Fe(C₂H₇NO)₂(H₂O)₂]²⁺ + 2 H₂O.", "ωB97M-V": 0.9, "PBE0-D3(BJ)": 0.9, "r²SCAN-D4": 0.0}, {"member": "ethylenediamine, as C₂H₈N₂", "note": "[Fe(C₂H₈N₂)(H₂O)₄]²⁺ + C₂H₈N₂ ⇌ [Fe(C₂H₈N₂)₂(H₂O)₂]²⁺ + 2 H₂O. Its record lists a doubt.", "ωB97M-V": 7.6, "PBE0-D3(BJ)": 7.9, "r²SCAN-D4": 6.8}, {"member": "hydroxylamine, as NH₂OH", "note": "[Fe(NH₂OH)(H₂O)₅]²⁺ + NH₂OH ⇌ [Fe(NH₂OH)₂(H₂O)₄]²⁺ + H₂O.", "ωB97M-V": 0.3, "PBE0-D3(BJ)": 2.2, "r²SCAN-D4": 1.4}, {"member": "imidazole, as C₃H₄N₂", "note": "[Fe(C₃H₄N₂)(H₂O)₅]²⁺ + C₃H₄N₂ ⇌ [Fe(C₃H₄N₂)₂(H₂O)₄]²⁺ + H₂O.", "ωB97M-V": 2.0, "PBE0-D3(BJ)": 2.2, "r²SCAN-D4": 1.0}, {"member": "pyrazole, as C₃H₄N₂", "note": "[Fe(C₃H₄N₂)(H₂O)₅]²⁺ + C₃H₄N₂ ⇌ [Fe(C₃H₄N₂)₂(H₂O)₄]²⁺ + H₂O.", "ωB97M-V": 0.8, "PBE0-D3(BJ)": -0.4, "r²SCAN-D4": -0.2}]}, {"quantity": "log₁₀ K of binding, with no outer waters", "methods_and_checks": ["Single points in def2-TZVPD and SMD water, with any CCSD(T) in a local approximation (DLPNO) and near its basis limit, on B3LYP-D4's structures and vibrations of the lowest forms that a learned potential proposed, at 25 °C. Each species' form was chosen by ωB97M-V, allowing for outer waters, and so needn't be its lowest without them, or in another method. Against 553 binding constants that were measured, or follow from measured constants, ωB97M-V's values with no outer waters were 9.3 powers of ten off on average (185% of their mean size), with a mean error of +9.3. The other methods' average misses were: PBE0-D3(BJ) 10.0, r²SCAN-D4 10.1, LC-ωPBE-D3(BJ) 10.4, CCSD(T) 9.1 (on 188). Between like-charged cases that differ only in the ion or the ligand, the 2741 changes were off by 121% of their measured mean size, and 93% of the 1754 of a power of ten or more had the right sign. Within one oxidation state, the 2708 changes were off by 120% of their measured mean size, and 93% of the 1736 of a power of ten or more had the right sign. The check of ωB97M-V, whose marks were 2 powers of ten, 50% and 85%, was missed."], "members": [{"member": "1,2,4-triazole, as C₂H₃N₃", "note": "[Fe(C₂H₃N₃)(H₂O)₅]²⁺ + C₂H₃N₃ ⇌ [Fe(C₂H₃N₃)₂(H₂O)₄]²⁺ + H₂O.", "ωB97M-V": -2.5, "PBE0-D3(BJ)": -1.8, "r²SCAN-D4": -2.0, "LC-ωPBE-D3(BJ)": -1.7}, {"member": "ammonia, as NH₃", "note": "[Fe(NH₃)(H₂O)₅]²⁺ + NH₃ ⇌ [Fe(NH₃)₂(H₂O)₄]²⁺ + H₂O.", "ωB97M-V": 3.3, "PBE0-D3(BJ)": 3.9, "r²SCAN-D4": 3.4, "LC-ωPBE-D3(BJ)": 4.1}, {"member": "ethanolamine, as C₂H₇NO", "note": "[Fe(C₂H₇NO)(H₂O)₄]²⁺ + C₂H₇NO ⇌ [Fe(C₂H₇NO)₂(H₂O)₂]²⁺ + 2 H₂O.", "ωB97M-V": 4.8, "PBE0-D3(BJ)": 5.2, "r²SCAN-D4": 4.6, "LC-ωPBE-D3(BJ)": 6.2}, {"member": "ethylenediamine, as C₂H₈N₂", "note": "[Fe(C₂H₈N₂)(H₂O)₄]²⁺ + C₂H₈N₂ ⇌ [Fe(C₂H₈N₂)₂(H₂O)₂]²⁺ + 2 H₂O. Its record lists a doubt.", "ωB97M-V": 8.5, "PBE0-D3(BJ)": 9.5, "r²SCAN-D4": 8.4, "LC-ωPBE-D3(BJ)": 10.7}, {"member": "hydroxylamine, as NH₂OH", "note": "[Fe(NH₂OH)(H₂O)₅]²⁺ + NH₂OH ⇌ [Fe(NH₂OH)₂(H₂O)₄]²⁺ + H₂O.", "ωB97M-V": 2.8, "PBE0-D3(BJ)": 3.6, "r²SCAN-D4": 3.4, "LC-ωPBE-D3(BJ)": 3.6}, {"member": "imidazole, as C₃H₄N₂", "note": "[Fe(C₃H₄N₂)(H₂O)₅]²⁺ + C₃H₄N₂ ⇌ [Fe(C₃H₄N₂)₂(H₂O)₄]²⁺ + H₂O.", "ωB97M-V": 2.5, "PBE0-D3(BJ)": 2.8, "r²SCAN-D4": 2.7, "LC-ωPBE-D3(BJ)": 3.6}, {"member": "pyrazole, as C₃H₄N₂", "note": "[Fe(C₃H₄N₂)(H₂O)₅]²⁺ + C₃H₄N₂ ⇌ [Fe(C₃H₄N₂)₂(H₂O)₄]²⁺ + H₂O.", "PBE0-D3(BJ)": 0.2, "r²SCAN-D4": -0.3}]}, {"quantity": "the product's shortest bond from the centre to that ligand, in Å", "methods_and_checks": ["B3LYP-D4 in C-PCM water, with no outer waters. Each species' form was chosen by ωB97M-V, allowing for outer waters, and so needn't be its lowest without them, or in another method."], "members": [{"member": "1,2,4-triazole, as C₂H₃N₃", "note": "In [Fe(C₂H₃N₃)₂(H₂O)₄]²⁺.", "B3LYP-D4": 2.147}, {"member": "ammonia, as NH₃", "note": "In [Fe(NH₃)₂(H₂O)₄]²⁺.", "B3LYP-D4": 2.158}, {"member": "ethanolamine, as C₂H₇NO", "note": "In [Fe(C₂H₇NO)₂(H₂O)₂]²⁺.", "B3LYP-D4": 2.168}, {"member": "ethylenediamine, as C₂H₈N₂", "note": "In [Fe(C₂H₈N₂)₂(H₂O)₂]²⁺.", "B3LYP-D4": 2.189}, {"member": "hydroxylamine, as NH₂OH", "note": "In [Fe(NH₂OH)₂(H₂O)₄]²⁺.", "B3LYP-D4": 2.066}, {"member": "imidazole, as C₃H₄N₂", "note": "In [Fe(C₃H₄N₂)₂(H₂O)₄]²⁺.", "B3LYP-D4": 2.117}, {"member": "pyrazole, as C₃H₄N₂", "note": "In [Fe(C₃H₄N₂)₂(H₂O)₄]²⁺.", "B3LYP-D4": 2.124}]}]}